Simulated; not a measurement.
{"formula": "TlAg3Cl2F6", "space_group": "C2/m", "property": "magnetic ground state among collinear orders", "method": {"name": "r²SCAN", "program": "dft", "known_error": "On insulators without a U in our tests, it told rightly whether a magnet has a net moment or is an antiferromagnet in 124 of 135, missed measured ordered moments by 0.4 μB on average, and gave an order to 9 of 22 that really have none. Its competing phases and elements may have used any of our builds. Put on one zero, their energies agreed within 0.13 meV per atom in nine of ten, but about one magnetic run in fifty ended in another state."}, "notes": ["The moments are spins alone, and a site's is that within a sphere whose radius is about 0.4 of its atom's shortest bond.", "A label such as Ag2 counts that element's sites, in the structure's order.", "The values with spin–orbit coupling rest on a further run, with no atom moved and the spins started along c. All the others leave it out."], "caution": "Some of these results are doubtful; see the notes after them.", "values": {"magnetic_order": "antiferromagnetic", "kind_of_order_is_decided_in_this_method": true, "net_moment_μB_per_formula_unit": 0.0, "site_moments_μB": {"Ag2": [0.34, -0.34], "Cl": [0.19, -0.19], "F1": [0.09, -0.09]}, "with_spin_orbit": {"sizes_of_spin_moments_μB": {"Ag": {"from": 0.0, "to": 0.33}, "Cl": 0.18}}, "without_it_on_the_same_k_points": {"sizes_of_spin_moments_μB": {"Ag": {"from": 0.0, "to": 0.34}, "Cl": 0.18}}, "list_of_orders": [{"order": "the ground state's order (spins opposed in none of the Ag2–Ag2 pairs at 3.41 Å, none at 4.82 Å and all at 6.35 Å)", "energy_meV_per_magnetic_atom": -16.7}, {"order": "spins opposed in none of the Ag2–Ag2 pairs at 3.41 Å, all at 4.82 Å and none at 6.35 Å", "energy_meV_per_magnetic_atom": -14.5}, {"order": "parallel spins", "energy_meV_per_magnetic_atom": 0}, {"order": "spins opposed in all of the Ag2–Ag2 pairs at 3.41 Å, none at 4.82 Å and none at 6.35 Å", "energy_meV_per_magnetic_atom": 4.3}]}, "structure": {"cell": {"a": 12.694, "b": 6.824, "c": 4.825, "beta": 93.22}, "sites": [["Tl", "2a", 0, 0, 0], ["Ag", "2d", 0, 0.5, 0.5], ["Ag", "4e", 0.25, 0.25, 0], ["Cl", "4i", 0.3254, 0, 0.7055], ["F", "4i", 0.164, 0, 0.1959], ["F", "8j", 0.0692, 0.2319, 0.7635]], "relaxed_in": "r²SCAN", "starting_structure": "a calculated one from the Alexandria database"}, "ground_state": {"method": "r²SCAN", "program": "dft", "energy_above_hull_meV_per_atom": 48}, "notes_on_the_results": {"notes": ["By their coarse meshes of k-points, the list's energies can be several meV off.", "Spins are parallel out to 5.91 Å, and opposed in all of the Ag2–Ag2 pairs at 6.35 Å and in none at 6.82 Å. The spins form alternating (100) layers, 6.3 Å apart.", "This is the lowest state found from 11 collinear starts. The list's distances and energies, per magnetic atom, are from rougher runs with fewer k-points, on the structure relaxed from parallel spins. With the full k-points, and relaxed only where that promised a gain, this state lies 15.7 meV per magnetic atom below parallel spins. Relaxing this order promised next to no gain, so its structure is the one to which the parallel start relaxed. The list leaves out further states, from +0.9 up. The atoms that count as magnetic here are 2/3 of the Ag.", "Without a U, the gap in r²SCAN of a compound with moments on an open d shell can be several times too narrow."]}}